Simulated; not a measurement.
{"material": "amorphous SiO₂/largely crystalline HfO₂ with an oxide layer of 50% Ra and 50% Zr, at 10.9×10¹⁴ cations/cm²", "family": "thinner and thicker dipole layers between amorphous silica and largely crystalline hafnia", "design": {"dopant": "Ra", "codopant": "Zr", "share": 50, "cations": 12}, "added_cations_1e14_per_cm2": {"Ra": 5.44, "Zr": 5.44}, "method": "Learned potentials made this structure. NEP89 quenched the two films, and PET-MAD relaxed them, and then, with every mass set to 25 u, melted the middle of the stack at 5000 K, held it at 3200 K for 4.5 ps, cooled it to 1400 K in 9 ps and then to 100 K, and relaxed it. r²SCAN at 500 eV (PAW, Γ point, dipole correction) then relaxed it for up to 12 steps, towards 0.12 eV/Å. Atoms tagged 0 stayed where the potentials put them, and those tagged 2 moved as one body. The undoped stacks' and crystalline oxides' values were calculated beforehand in the DFT code, with the same PAW files. A threshold shift is the vacuum step of a blank, which is the same stack with a layer of HfO₂, less this stack's. The blank's layer has as many cations as this one. What HSE06 adds to the blank is taken from a blank with eight. No cell was tested for whether bonds still join the silica to the hafnia.", "check_against_measurements": "At this dose the method failed its check. With La, Al and Y, mean shifts from the blank were 0.37 V off, where predicting no shift gives 0.29, though the three came out in the measured order. From the stack with no layer, which wasn't the check's zero, they were 0.20 V off. The measured values were interpolated or scaled from other doses, and the other elements and quantities are unchecked at this one. No measured shift was compared for Ra. No measured shift was compared for Zr.", "limits": "There is no silicon channel, gate metal or fixed charge, and the layer was put at the interface by hand. The potentials have no explicit long-range electrostatics. PET-MAD's energies favour large dipoles more than r²SCAN's do, so it probably exaggerates differences between layers. The slab's free faces can set its gap. The melt's height is fixed by an assumed volume for each oxide, which the added thickness mostly repeats.", "note": "This is one small glass. Its step scatters from glass to glass by 0.6 to 1.2 V, depending on the layer, so only the mean of many is a prediction. A state's shares are as the DFT code divides it among the atoms, and another division would give other shares.", "zero_of_the_shifts": "The blank only adds HfO₂ to HfO₂, which should shift nothing, yet its vacuum step lies 0.41 ± 0.05 V from that of the stack with no layer, for an unknown cause. So the zero of these shifts is unsure by about that much, and those from the blank were mostly more negative than the measured ones.", "threshold_shift_of_all_cells_V": {"mean": -0.946, "standard_error": 0.072, "cells": 127, "mean_from_the_stack_with_no_layer": -0.534}, "r2SCAN": {"vacuum_step_hafnia_less_silica_eV": -1.112, "slab_gap_eV": 4.073, "highest_filled_state_shares": {"O": 0.93, "Si": 0.01, "Hf": 0.01, "Ra": 0.03, "Zr": 0.02}, "lowest_empty_state_shares": {"O": 0.4, "Si": 0.0, "Hf": 0.6, "Ra": 0.0, "Zr": 0.0}, "threshold_shift_V": -0.286, "largest_force_left_eV_per_angstrom": 0.08, "dopants": {"Ra": {"effective_coordination_number": 6.41, "oxygen_bond_angstrom": 2.82, "share_of_its_oxygens_on_Si": 0.37, "share_of_its_oxygens_on_Hf": 0.37}, "Zr": {"effective_coordination_number": 4.47, "oxygen_bond_angstrom": 2.042, "share_of_its_oxygens_on_Si": 0.35, "share_of_its_oxygens_on_Hf": 0.3}}, "Si_O_Si_bridges": 43, "oxygens_on_one_Si": 10, "O_O_bonds": 0}, "structure_from_the_learned_potentials": {"cell_angstrom": [10.5, 10.5, 31.0], "elements": "O Si O O O Si Si Si Si O O Si O O Si O O Si O O O Si O O O O O Si Si Si O O O O O Si O Si O Si O O O Si Si O O O Si Si O O Si O Si O O O O O O Si O O Si O O O O O O Si Hf O O Hf O Hf O Hf O O Hf O Hf O O O O O Hf Hf Hf O O Hf O O O Hf O Hf O Hf O O O O Hf Hf Hf Hf O Hf O O O Hf O O O O O Hf O Hf O O O O Hf O O O O Hf O O O O O Hf O O Ra Zr Zr O O Zr Zr Zr O O O O O O Ra O O Ra O O O O O Zr Ra O O Ra O Ra", "tags": "000101101000011110101101111000110100010111000001100111101000011001010111222211211122221111112221221122221111221112222112212122111112211121222211111111111111111111111111111111", "positions_angstrom": [[9.705, 2.914, 5.368], [5.353, 4.503, 6.778], [2.316, 9.972, 5.892], [5.738, 3.861, 10.758], [0.91, 6.389, 7.708], [9.53, 8.263, 11.872], [6.127, 0.434, 11.577], [0.956, 6.766, 6.109], [2.026, 8.588, 11.122], [6.154, 0.969, 7.974], [7.594, 1.298, 5.806], [10.492, 2.656, 8.518], [0.578, 3.699, 7.422], [6.726, 6.18, 10.228], [4.534, 2.743, 10.883], [2.065, 9.989, 10.275], [1.758, 7.379, 10.078], [9.18, 1.547, 6.144], [5.458, 10.244, 10.253], [6.654, 5.392, 6.399], [0.762, 4.611, 11.76], [5.932, 9.782, 14.489], [1.204, 1.643, 8.896], [9.603, 1.58, 12.774], [0.584, 8.628, 11.893], [5.158, 1.706, 11.99], [9.431, 5.818, 10.13], [7.882, 5.614, 7.404], [3.874, 9.891, 6.429], [2.011, 6.292, 8.894], [9.879, 4.944, 14.659], [6.236, 10.04, 12.896], [5.508, 2.968, 6.261], [3.138, 8.498, 12.26], [10.183, 0.298, 5.794], [0.75, 9.684, 6.358], [4.953, 0.424, 5.726], [8.186, 6.793, 9.7], [9.308, 1.839, 7.743], [2.344, 4.77, 11.368], [10.04, 0.256, 10.312], [3.182, 3.332, 11.532], [0.666, 5.363, 5.286], [6.073, 1.426, 6.408], [3.725, 6.947, 6.591], [9.153, 5.271, 6.56], [5.13, 4.514, 8.399], [2.277, 4.928, 9.716], [9.808, 4.464, 11.002], [10.303, 4.247, 6.101], [4.221, 5.457, 6.134], [9.931, 3.284, 9.889], [0.891, 0.116, 9.347], [9.423, 7.005, 12.91], [6.288, 4.746, 9.523], [3.804, 10.355, 7.993], [8.717, 4.17, 12.142], [2.442, 7.147, 5.655], [4.506, 8.368, 6.354], [0.769, 9.697, 7.991], [0.193, 8.203, 5.892], [10.254, 6.515, 14.335], [1.338, 6.704, 14.2], [7.91, 7.113, 8.055], [4.909, 0.551, 8.943], [8.909, 9.658, 12.447], [7.689, 4.542, 8.626], [4.274, 1.938, 9.525], [3.37, 6.848, 8.188], [7.31, 9.99, 15.403], [8.591, 8.105, 10.548], [9.093, 0.59, 11.601], [0.802, 6.569, 25.276], [0.794, 2.567, 23.708], [0.802, 5.092, 23.892], [4.3, 1.315, 25.288], [9.576, 3.689, 22.014], [2.487, 10.227, 20.12], [2.552, 5.418, 25.708], [0.826, 2.328, 21.562], [0.64, 6.197, 19.98], [6.058, 8.688, 21.956], [6.05, 3.978, 24.182], [6.052, 0.166, 25.714], [0.798, 1.312, 25.288], [7.798, 10.345, 23.894], [6.036, 1.084, 21.795], [2.594, 3.681, 22.018], [2.49, 8.99, 21.969], [0.754, 8.933, 19.973], [6.094, 4.748, 20.25], [4.238, 2.287, 21.619], [7.801, 6.568, 25.278], [4.297, 7.816, 23.7], [0.8, 10.347, 23.886], [9.481, 4.931, 20.325], [2.549, 2.608, 25.662], [7.795, 2.568, 23.702], [0.794, 1.023, 19.848], [9.545, 10.305, 20.097], [6.053, 7.858, 25.656], [7.8, 1.316, 25.286], [4.301, 10.343, 23.899], [2.55, 3.976, 24.186], [9.546, 6.434, 21.825], [4.281, 8.978, 20.05], [2.547, 1.147, 21.684], [9.273, 2.08, 15.734], [6.05, 9.23, 24.184], [9.549, 9.232, 24.172], [6.075, 10.174, 20.267], [2.513, 5.046, 20.208], [5.969, 0.039, 18.147], [4.301, 6.563, 25.283], [2.544, 7.861, 25.653], [9.543, 2.612, 25.664], [7.796, 7.818, 23.693], [0.744, 7.589, 21.549], [0.836, 3.72, 20.062], [9.551, 5.423, 25.706], [4.3, 5.092, 23.893], [5.992, 3.708, 22.015], [9.551, 7.863, 25.643], [4.137, 7.728, 21.61], [4.297, 2.564, 23.703], [2.549, 9.229, 24.178], [9.573, 1.157, 21.689], [4.247, 3.534, 19.949], [7.834, 3.574, 20.129], [4.705, 6.176, 20.479], [7.951, 7.707, 21.579], [9.552, 0.168, 25.704], [6.05, 5.416, 25.706], [9.558, 8.997, 21.956], [3.789, 2.139, 17.031], [7.824, 2.22, 21.595], [2.546, 0.166, 25.707], [2.739, 5.588, 18.35], [7.8, 5.095, 23.891], [0.802, 7.817, 23.69], [6.047, 2.609, 25.657], [9.548, 3.98, 24.187], [5.967, 4.347, 18.249], [7.589, 0.982, 11.132], [10.258, 10.111, 14.752], [5.133, 2.257, 18.339], [3.202, 10.433, 16.253], [9.368, 10.408, 17.976], [7.235, 3.745, 14.744], [3.258, 7.241, 13.938], [7.664, 0.498, 17.146], [8.989, 3.21, 14.03], [9.296, 4.726, 18.166], [4.325, 5.83, 14.856], [9.694, 7.515, 15.447], [2.874, 8.533, 15.642], [1.808, 0.972, 15.48], [7.741, 0.949, 19.915], [4.434, 3.154, 14.534], [7.824, 8.941, 19.998], [7.558, 6.136, 20.34], [4.874, 6.988, 17.319], [5.352, 8.278, 14.531], [7.092, 6.014, 16.36], [3.156, 5.764, 12.307], [4.878, 0.373, 15.071], [2.485, 6.479, 21.67], [7.691, 4.335, 16.97], [0.727, 7.258, 17.598], [6.879, 2.324, 17.183], [4.379, 1.028, 19.894], [0.84, 2.589, 17.488], [2.575, 10.096, 18.113], [6.839, 6.269, 13.677]]}, "structure_after_r2SCAN": {"cell_angstrom": [10.5, 10.5, 31.0], "elements": "O Si O O O Si Si Si Si O O Si O O Si O O Si O O O Si O O O O O Si Si Si O O O O O Si O Si O Si O O O Si Si O O O Si Si O O Si O Si O O O O O O Si O O Si O O O O O O Si Hf O O Hf O Hf O Hf O O Hf O Hf O O O O O Hf Hf Hf O O Hf O O O Hf O Hf O Hf O O O O Hf Hf Hf Hf O Hf O O O Hf O O O O O Hf O Hf O O O O Hf O O O O Hf O O O O O Hf O O Ra Zr Zr O O Zr Zr Zr O O O O O O Ra O O Ra O O O O O Zr Ra O O Ra O Ra", "tags": "000101101000011110101101111000110100010111000001100111101000011001010111222211211122221111112221221122221111221112222112212122111112211121222211111111111111111111111111111111", "positions_angstrom": [[9.705, 2.914, 5.368], [5.353, 4.503, 6.778], [2.316, 9.972, 5.892], [5.694, 3.855, 10.742], [0.91, 6.389, 7.708], [9.382, 8.255, 11.895], [6.016, 0.38, 11.55], [0.956, 6.766, 6.109], [1.905, 8.557, 11.11], [6.154, 0.969, 7.974], [7.594, 1.298, 5.806], [10.492, 2.656, 8.518], [0.578, 3.699, 7.422], [6.706, 6.182, 10.2], [4.498, 2.726, 10.853], [1.944, 9.986, 10.322], [1.699, 7.38, 10.03], [9.18, 1.547, 6.144], [5.367, 10.181, 10.224], [6.654, 5.392, 6.399], [0.69, 4.571, 11.699], [5.624, 9.892, 14.418], [1.204, 1.643, 8.896], [9.402, 1.652, 12.69], [0.464, 8.464, 11.892], [5.086, 1.676, 11.948], [9.449, 5.883, 10.062], [7.882, 5.614, 7.404], [3.874, 9.891, 6.429], [2.011, 6.292, 8.894], [9.288, 4.972, 14.682], [6.08, 9.93, 12.823], [5.508, 2.968, 6.261], [3.05, 8.444, 12.196], [10.183, 0.298, 5.794], [0.75, 9.684, 6.358], [4.953, 0.424, 5.726], [8.163, 6.822, 9.686], [9.308, 1.839, 7.743], [2.268, 4.726, 11.314], [9.953, 0.288, 10.268], [3.125, 3.302, 11.472], [0.666, 5.363, 5.286], [6.073, 1.426, 6.408], [3.725, 6.947, 6.591], [9.153, 5.271, 6.56], [5.13, 4.514, 8.399], [2.244, 4.906, 9.669], [9.755, 4.505, 10.918], [10.303, 4.247, 6.101], [4.221, 5.457, 6.134], [9.887, 3.305, 9.838], [0.828, 0.126, 9.351], [9.065, 7.031, 12.91], [6.287, 4.733, 9.524], [3.804, 10.355, 7.993], [8.57, 4.26, 11.952], [2.442, 7.147, 5.655], [4.506, 8.368, 6.354], [0.769, 9.697, 7.991], [0.193, 8.203, 5.892], [9.821, 6.498, 14.353], [0.925, 6.454, 14.178], [7.91, 7.113, 8.055], [4.909, 0.551, 8.943], [8.847, 9.694, 12.418], [7.689, 4.542, 8.626], [4.268, 1.946, 9.477], [3.37, 6.848, 8.188], [6.99, 10.236, 15.287], [8.486, 8.144, 10.531], [8.982, 0.603, 11.551], [0.431, 6.719, 24.893], [0.423, 2.717, 23.325], [0.431, 5.242, 23.509], [3.929, 1.465, 24.905], [9.214, 3.867, 21.648], [2.124, 10.436, 19.748], [2.181, 5.568, 25.325], [0.452, 2.507, 21.174], [0.309, 6.386, 19.631], [5.689, 8.881, 21.595], [5.678, 4.128, 23.799], [5.681, 0.317, 25.331], [0.427, 1.462, 24.905], [7.427, 10.495, 23.511], [5.684, 1.26, 21.363], [2.226, 3.859, 21.66], [2.142, 9.19, 21.59], [0.385, 9.136, 19.628], [5.742, 4.944, 19.894], [3.86, 2.461, 21.246], [7.429, 6.718, 24.896], [3.926, 7.966, 23.317], [0.429, 10.497, 23.503], [9.134, 5.133, 19.929], [2.178, 2.759, 25.279], [7.424, 2.718, 23.319], [0.461, 1.225, 19.487], [9.21, 10.502, 19.685], [5.682, 8.008, 25.273], [7.428, 1.466, 24.903], [3.93, 10.493, 23.516], [2.179, 4.126, 23.803], [9.17, 6.638, 21.435], [3.939, 9.148, 19.641], [2.165, 1.332, 21.354], [8.68, 2.314, 15.674], [5.679, 9.38, 23.801], [9.178, 9.383, 23.789], [5.697, 10.386, 19.828], [2.148, 5.227, 19.864], [5.566, 0.378, 17.804], [3.93, 6.713, 24.9], [2.173, 8.011, 25.27], [9.171, 2.762, 25.281], [7.425, 7.968, 23.31], [0.374, 7.77, 21.164], [0.474, 3.901, 19.7], [9.18, 5.573, 25.323], [3.928, 5.242, 23.51], [5.626, 3.869, 21.664], [9.179, 8.013, 25.26], [3.784, 7.927, 21.221], [3.926, 2.714, 23.32], [2.178, 9.379, 23.795], [9.2, 1.337, 21.289], [3.901, 3.723, 19.619], [7.47, 3.775, 19.795], [4.342, 6.351, 20.154], [7.576, 7.917, 21.19], [9.18, 0.318, 25.321], [5.679, 5.566, 25.324], [9.18, 9.183, 21.593], [3.304, 2.336, 16.756], [7.463, 2.403, 21.202], [2.174, 0.316, 25.324], [2.42, 5.671, 18.023], [7.428, 5.245, 23.508], [0.431, 7.967, 23.306], [5.676, 2.759, 25.274], [9.177, 4.13, 23.804], [5.651, 4.596, 17.933], [7.465, 0.925, 11.063], [9.902, 10.173, 14.834], [4.703, 2.495, 17.986], [2.824, 10.654, 15.887], [9.091, 10.652, 17.629], [6.755, 3.794, 14.229], [2.756, 7.263, 13.908], [7.366, 0.905, 16.887], [8.542, 3.273, 13.791], [8.899, 4.892, 17.867], [3.836, 5.994, 14.864], [9.411, 7.588, 15.427], [2.244, 8.802, 15.248], [1.479, 1.232, 15.119], [7.403, 1.187, 19.446], [4.038, 3.318, 14.324], [7.444, 9.17, 19.619], [7.18, 6.353, 19.974], [4.711, 7.15, 17.122], [5.029, 8.427, 14.644], [6.74, 6.085, 15.886], [3.028, 5.73, 12.267], [4.533, 0.54, 14.759], [2.127, 6.693, 21.31], [7.387, 4.476, 16.56], [0.696, 7.605, 17.315], [6.299, 2.61, 16.705], [3.935, 1.211, 19.547], [0.509, 2.912, 17.139], [2.184, 10.239, 17.747], [6.268, 6.406, 13.31]]}, "run_times": ["melt and quench of 2 cells with the learned potential PET-MAD, 64 runs (174 atoms): 2,303 to 6,166 s each on 4 vCPUs (AMD EPYC, Intel Xeon).", "r²SCAN relaxation, 127 runs (174 atoms): 258 to 2,136 s each on 16 vCPUs (AMD EPYC, Intel Xeon).", "HSE06 single point, 4 runs (174 atoms): 678 to 1,135 s each on 16 vCPUs (AMD EPYC)."]}